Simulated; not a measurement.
{"material": "Ti(0001) on SiC(10−10) (4H structure)", "family": "metal films on ceramics with which they would react", "design": {"metal": "Ti(0001)", "substrate": "4H-SiC(10-10)"}, "interface": "Ti(0001) on SiC(10−10) (4H structure)", "metal_structure": "hcp", "model": "A clean film on a clean face, at 0 K. It is strained to a common cell with at least six of its atoms to a layer, and never to a smaller one or a multiple of that, even where the two lattices match, so it usually meets the face at many different sites. The work of adhesion is the work to part them, or twice the metal's surface energy if that is less. The contact angle follows from it by the Young–Dupré equation.", "method": "r²SCAN+rVV10 with PAW at 450 eV, in the DFT code. The learned potential PET-MAD searched for the face's reconstruction and the film's placing, and DFT relaxed the lowest that it found, with the ceramic's lower half held and the film's outer layers rigid. There is no dipole correction. Each material's crystal and surface energy, and an insulator's band edges, were calculated once beforehand, and aren't among this design's timed runs.", "check_against_measurements": {"summary": "This method failed its check. On 45 pairs that would react, changes in the work of adhesion were 1.3 J/m² from those of liquid drops, mostly read at second hand, where 0.45 was allowed and predicting none gives 0.94. Under half of the large changes had the right sign. The drops' works were divided by 0.78, for temperature. A real drop lies on the products of its reaction, while this film lies on the unreacted crystal. The angle was not scored, and the height and any barrier are unchecked.", "properties": {}}, "caution": "Some of these results are doubtful; see the notes after them.", "work_of_adhesion_J_per_m2": 4.34, "work_to_part_J_per_m2": 4.34, "work_to_part_before_sides_relax_J_per_m2": 5.89, "work_to_part_by_PET_MAD_J_per_m2": 4.07, "given_back_as_sides_relax_J_per_m2": {"film": 0.66, "ceramic": 0.89}, "contact_angle_degrees": 37, "metal_surface_energy_J_per_m2": 2.4, "ceramic_surface_energy_mean_of_both_faces_J_per_m2": 3.38, "first_layer_above_highest_ceramic_atom_angstrom": 1.47, "first_layer_to_nearest_ceramic_atom": {"Ti–Si": {"least_angstrom": 2.46, "mean_angstrom": 2.67, "film_atoms": 17, "film_atoms_near_the_least": 13, "near_means_within_angstrom": 0.35}, "Ti–C": {"least_angstrom": 2.12, "mean_angstrom": 2.52, "film_atoms": 17, "film_atoms_near_the_least": 10, "near_means_within_angstrom": 0.35}}, "in_the_top_angstrom_of_a_cell_of_the_bare_face": "3 C and 3 Si", "area_angstrom2": 123.8, "film_principal_strains": [0.0277, -0.0455], "angle_as_laid_between_film_shortest_in_plane_bond_and_face_shortest_repeat_degrees": 25.1, "k_mesh": [3, 2, 1], "electron_barrier_with_HSE06_edges_eV": 1.23, "ceramic_HSE06_gap_on_its_mesh_eV": 3.14, "barrier_range_over_the_middle_atoms_eV": 0.86, "barrier_definition": "The bulk's HSE06 conduction edge, lined up on the electrostatic potential at the slab's middle atoms, less the slab's r²SCAN+rVV10 Fermi level. The range is the span of those atoms' line-ups. That span is between single sites of a thin, relaxed slab, and isn't the mean's error. In 173 test designs the innermost atoms alone moved the mean by at most about 0.25 eV.", "bulk_HSE06_and_r2SCAN_edges_seconds_on_16_CPUs": 20, "crystals": ["SiC is indexed in P63mc, with a = 3.075 Å, c = 10.067 Å, as DFT relaxed it. It started from the Materials Project's entry mp-11714, which PET-MAD relaxed first."], "structure_relaxed_by_PET_MAD": {"cell_angstrom": [[3.075, 10.067, 0.0], [-12.299, 0.0, 0.0], [0.0, 0.0, 29.267]], "elements": ["Si", "Si", "Si", "Si", "C", "C", "C", "C", "Si", "Si", "Si", "Si", "Si", "Si", "Si", "Si", "C", "C", "C", "C", "C", "C", "C", "C", "Si", "Si", "Si", "Si", "C", "C", "C", "C", "Si", "Si", "Si", "Si", "C", "C", "C", "C", "Si", "Si", "Si", "Si", "Si", "Si", "Si", "Si", "C", "C", "C", "C", "C", "C", "C", "C", "Si", "Si", "Si", "Si", "C", "C", "C", "C", "Si", "Si", "Si", "Si", "C", "C", "C", "C", "Si", "Si", "Si", "Si", "Si", "Si", "Si", "Si", "C", "C", "C", "C", "C", "C", "C", "C", "Si", "Si", "Si", "Si", "C", "C", "C", "C", "Si", "Si", "Si", "Si", "C", "C", "C", "C", "Si", "Si", "Si", "Si", "Si", "Si", "Si", "Si", "C", "C", "C", "C", "C", "C", "C", "C", "Si", "Si", "Si", "Si", "C", "C", "C", "C", "Ti", "Ti", "Ti", "Ti", "Ti", "Ti", "Ti", "Ti", "Ti", "Ti", "Ti", "Ti", "Ti", "Ti", "Ti", "Ti", "Ti", "Ti", "Ti", "Ti", "Ti", "Ti", "Ti", "Ti", "Ti", "Ti", "Ti", "Ti", "Ti", "Ti", "Ti", "Ti", "Ti", "Ti", "Ti", "Ti", "Ti", "Ti", "Ti", "Ti", "Ti", "Ti", "Ti", "Ti", "Ti", "Ti", "Ti", "Ti", "Ti", "Ti", "Ti", "Ti", "Ti", "Ti", "Ti", "Ti", "Ti", "Ti", "Ti", "Ti", "Ti", "Ti", "Ti", "Ti", "Ti", "Ti", "Ti", "Ti"], "positions_angstrom": [[-7.687, 7.661, 5.551], [-4.612, 7.661, 5.551], [-1.537, 7.661, 5.551], [1.537, 7.661, 5.551], [-7.687, 9.376, 5.5], [-4.612, 9.376, 5.5], [-1.537, 9.376, 5.5], [1.537, 9.376, 5.5], [-9.224, 0.084, 6.136], [-6.15, 0.084, 6.136], [-3.075, 0.084, 6.136], [-0.0, 0.084, 6.136], [-9.224, 4.964, 6.415], [-6.149, 4.964, 6.415], [-3.074, 4.964, 6.415], [0.0, 4.964, 6.415], [-9.224, 1.916, 6.32], [-6.149, 1.916, 6.32], [-3.074, 1.916, 6.32], [0.0, 1.916, 6.32], [-9.224, 6.797, 6.117], [-6.149, 6.797, 6.117], [-3.075, 6.797, 6.117], [0.0, 6.797, 6.117], [-7.686, 2.467, 7.105], [-4.612, 2.467, 7.105], [-1.537, 2.467, 7.105], [-10.761, 2.467, 7.105], [-7.687, 4.372, 7.177], [-4.612, 4.372, 7.177], [-1.537, 4.372, 7.177], [-10.761, 4.372, 7.177], [-9.224, 7.592, 8.034], [-6.149, 7.592, 8.034], [-3.075, 7.592, 8.034], [-0.0, 7.592, 8.034], [-9.224, 9.459, 8.021], [-6.149, 9.459, 8.021], [-3.075, 9.459, 8.021], [0.0, 9.459, 8.021], [-7.687, 0.012, 8.9], [-4.612, 0.012, 8.9], [-1.537, 0.012, 8.9], [-10.762, 0.012, 8.9], [-7.687, 5.043, 8.969], [-4.612, 5.043, 8.969], [-1.537, 5.043, 8.969], [1.537, 5.043, 8.969], [-7.687, 1.894, 8.959], [-4.612, 1.894, 8.959], [-1.537, 1.894, 8.959], [-10.762, 1.894, 8.959], [-7.687, 6.922, 8.884], [-4.612, 6.922, 8.884], [-1.537, 6.922, 8.884], [1.537, 6.922, 8.884], [-9.224, 2.517, 9.816], [-6.149, 2.517, 9.816], [-3.075, 2.517, 9.816], [0.0, 2.517, 9.816], [-9.224, 4.41, 9.816], [-6.149, 4.41, 9.816], [-3.075, 4.41, 9.816], [-0.0, 4.41, 9.816], [-7.68, 7.577, 10.716], [-4.61, 7.578, 10.712], [-1.538, 7.576, 10.698], [1.544, 7.572, 10.715], [-7.678, 9.452, 10.71], [-4.611, 9.453, 10.699], [-1.545, 9.452, 10.71], [1.53, 9.449, 10.725], [-9.212, 0.007, 11.597], [-6.162, 0.016, 11.58], [-3.093, -0.004, 11.605], [0.01, -0.006, 11.593], [-9.239, 5.051, 11.587], [-6.151, 5.062, 11.576], [-3.068, 5.048, 11.597], [0.002, 5.04, 11.581], [-9.219, 1.898, 11.61], [-6.153, 1.901, 11.61], [-3.08, 1.885, 11.602], [0.006, 1.883, 11.596], [-9.212, 6.929, 11.617], [-6.143, 6.941, 11.625], [-3.063, 6.934, 11.612], [-0.008, 6.924, 11.584], [-7.688, 2.534, 12.469], [-4.61, 2.535, 12.45], [-1.532, 2.49, 12.444], [-10.765, 2.515, 12.46], [-7.688, 4.428, 12.43], [-4.624, 4.416, 12.433], [-1.519, 4.397, 12.457], [-10.778, 4.414, 12.472], [-6.115, 7.585, 13.449], [-3.055, 7.598, 13.406], [-0.004, 7.531, 13.382], [-9.196, 7.554, 13.448], [-6.104, 9.459, 13.4], [-3.103, 9.479, 13.378], [-0.064, 9.421, 13.43], [-9.199, 9.425, 13.386], [-4.593, 10.107, 14.355], [-1.624, 10.161, 14.27], [1.527, 9.968, 14.271], [-7.64, 10.036, 14.301], [-7.714, 5.094, 14.157], [-4.623, 5.04, 14.19], [-1.483, 5.028, 14.22], [1.523, 5.114, 14.226], [-7.678, 1.954, 14.275], [-4.599, 1.969, 14.248], [-1.538, 1.823, 14.207], [-10.759, 1.854, 14.231], [-7.652, 6.957, 14.411], [-4.57, 6.899, 14.294], [-1.497, 6.921, 14.359], [1.525, 6.966, 14.275], [-9.257, 2.623, 15.029], [-6.134, 2.681, 15.05], [-3.002, 2.596, 15.045], [-0.015, 2.485, 15.037], [-9.247, 4.482, 15.037], [-6.206, 4.559, 15.139], [-3.051, 4.492, 15.022], [0.024, 4.378, 15.2], [2.554, 16.041, 16.683], [2.372, 13.343, 17.324], [1.53, 10.791, 16.697], [4.798, 17.629, 16.374], [-0.2, 14.175, 17.074], [-1.45, 11.552, 16.706], [-0.445, 8.717, 15.972], [-2.743, 16.653, 16.192], [-2.891, 13.88, 17.264], [-2.916, 9.298, 16.737], [0.013, 16.726, 15.95], [-5.076, 15.521, 16.707], [-4.629, 11.592, 16.726], [-5.739, 9.282, 16.763], [-7.415, 14.209, 16.798], [-7.659, 11.356, 16.7], [-5.08, 18.386, 16.419], [1.554, 17.594, 18.813], [1.434, 14.817, 19.225], [1.18, 11.595, 19.23], [1.031, 8.638, 18.897], [-1.041, 16.355, 18.703], [-1.067, 13.298, 19.305], [-1.259, 10.152, 19.035], [-3.457, 17.98, 18.944], [-3.498, 15.279, 19.258], [-3.484, 11.923, 19.183], [-3.931, 9.132, 19.174], [-5.905, 16.918, 19.014], [-5.653, 13.736, 18.897], [-6.175, 10.907, 19.082], [4.059, 15.657, 18.996], [3.962, 12.709, 19.205], [-8.788, 9.805, 18.858], [2.233, 16.052, 21.454], [2.052, 13.092, 21.454], [1.871, 10.131, 21.454], [4.765, 17.237, 21.454], [-0.299, 14.868, 21.454], [-0.48, 11.907, 21.454], [-0.661, 8.946, 21.454], [-2.65, 16.644, 21.454], [-2.831, 13.684, 21.454], [-3.012, 10.723, 21.454], [-0.118, 17.829, 21.454], [-5.182, 15.46, 21.454], [-5.363, 12.499, 21.454], [-5.544, 9.539, 21.454], [-7.715, 14.276, 21.454], [-7.896, 11.315, 21.454], [-5.002, 18.421, 21.454], [1.51, 17.631, 23.767], [1.329, 14.671, 23.767], [1.148, 11.71, 23.767], [0.967, 8.749, 23.767], [-1.023, 16.447, 23.767], [-1.203, 13.486, 23.767], [-1.384, 10.526, 23.767], [-3.374, 18.224, 23.767], [-3.555, 15.263, 23.767], [-3.736, 12.302, 23.767], [-3.916, 9.341, 23.767], [-5.906, 17.039, 23.767], [-6.087, 14.078, 23.767], [-6.268, 11.118, 23.767], [3.861, 15.855, 23.767], [3.68, 12.894, 23.767], [-8.8, 9.933, 23.767]]}, "structure_relaxed_by_DFT": {"cell_angstrom": [[3.075, 10.067, 0.0], [-12.299, 0.0, 0.0], [0.0, 0.0, 29.267]], "elements": ["Si", "Si", "Si", "Si", "C", "C", "C", "C", "Si", "Si", "Si", "Si", "Si", "Si", "Si", "Si", "C", "C", "C", "C", "C", "C", "C", "C", "Si", "Si", "Si", "Si", "C", "C", "C", "C", "Si", "Si", "Si", "Si", "C", "C", "C", "C", "Si", "Si", "Si", "Si", "Si", "Si", "Si", "Si", "C", "C", "C", "C", "C", "C", "C", "C", "Si", "Si", "Si", "Si", "C", "C", "C", "C", "Si", "Si", "Si", "Si", "C", "C", "C", "C", "Si", "Si", "Si", "Si", "Si", "Si", "Si", "Si", "C", "C", "C", "C", "C", "C", "C", "C", "Si", "Si", "Si", "Si", "C", "C", "C", "C", "Si", "Si", "Si", "Si", "C", "C", "C", "C", "Si", "Si", "Si", "Si", "Si", "Si", "Si", "Si", "C", "C", "C", "C", "C", "C", "C", "C", "Si", "Si", "Si", "Si", "C", "C", "C", "C", "Ti", "Ti", "Ti", "Ti", "Ti", "Ti", "Ti", "Ti", "Ti", "Ti", "Ti", "Ti", "Ti", "Ti", "Ti", "Ti", "Ti", "Ti", "Ti", "Ti", "Ti", "Ti", "Ti", "Ti", "Ti", "Ti", "Ti", "Ti", "Ti", "Ti", "Ti", "Ti", "Ti", "Ti", "Ti", "Ti", "Ti", "Ti", "Ti", "Ti", "Ti", "Ti", "Ti", "Ti", "Ti", "Ti", "Ti", "Ti", "Ti", "Ti", "Ti", "Ti", "Ti", "Ti", "Ti", "Ti", "Ti", "Ti", "Ti", "Ti", "Ti", "Ti", "Ti", "Ti", "Ti", "Ti", "Ti", "Ti"], "positions_angstrom": [[-7.687, 7.661, 5.551], [-4.612, 7.661, 5.551], [-1.537, 7.661, 5.551], [1.537, 7.661, 5.551], [-7.687, 9.376, 5.5], [-4.612, 9.376, 5.5], [-1.537, 9.376, 5.5], [1.537, 9.376, 5.5], [-9.224, 0.084, 6.136], [-6.15, 0.084, 6.136], [-3.075, 0.084, 6.136], [-0.0, 0.084, 6.136], [-9.224, 4.964, 6.415], [-6.149, 4.964, 6.415], [-3.074, 4.964, 6.415], [0.0, 4.964, 6.415], [-9.224, 1.916, 6.32], [-6.149, 1.916, 6.32], [-3.074, 1.916, 6.32], [0.0, 1.916, 6.32], [-9.224, 6.797, 6.117], [-6.149, 6.797, 6.117], [-3.075, 6.797, 6.117], [0.0, 6.797, 6.117], [-7.686, 2.467, 7.105], [-4.612, 2.467, 7.105], [-1.537, 2.467, 7.105], [-10.761, 2.467, 7.105], [-7.687, 4.372, 7.177], [-4.612, 4.372, 7.177], [-1.537, 4.372, 7.177], [-10.761, 4.372, 7.177], [-9.224, 7.592, 8.034], [-6.149, 7.592, 8.034], [-3.075, 7.592, 8.034], [0.0, 7.592, 8.034], [-9.224, 9.459, 8.021], [-6.149, 9.459, 8.021], [-3.075, 9.459, 8.021], [0.0, 9.459, 8.021], [-7.687, 0.012, 8.9], [-4.612, 0.012, 8.9], [-1.537, 0.012, 8.9], [-10.762, 0.012, 8.9], [-7.687, 5.043, 8.969], [-4.612, 5.043, 8.969], [-1.537, 5.043, 8.969], [1.537, 5.043, 8.969], [-7.687, 1.894, 8.959], [-4.612, 1.894, 8.959], [-1.537, 1.894, 8.959], [-10.762, 1.894, 8.959], [-7.687, 6.922, 8.884], [-4.612, 6.922, 8.884], [-1.537, 6.922, 8.884], [1.537, 6.922, 8.884], [-9.224, 2.517, 9.816], [-6.149, 2.517, 9.816], [-3.075, 2.517, 9.816], [0.0, 2.517, 9.816], [-9.224, 4.41, 9.816], [-6.149, 4.41, 9.816], [-3.075, 4.41, 9.816], [0.0, 4.41, 9.816], [-7.688, 7.576, 10.72], [-4.623, 7.582, 10.713], [-1.549, 7.58, 10.687], [1.546, 7.577, 10.7], [-7.68, 9.453, 10.704], [-4.612, 9.457, 10.698], [-1.544, 9.455, 10.707], [1.53, 9.452, 10.715], [-9.214, 0.009, 11.601], [-6.16, 0.022, 11.589], [-3.089, -0.0, 11.607], [0.009, 0.003, 11.59], [-9.239, 5.05, 11.596], [-6.156, 5.057, 11.586], [-3.079, 5.053, 11.594], [0.004, 5.039, 11.57], [-9.214, 1.901, 11.613], [-6.149, 1.905, 11.617], [-3.081, 1.887, 11.585], [0.016, 1.89, 11.578], [-9.229, 6.931, 11.615], [-6.154, 6.937, 11.618], [-3.075, 6.937, 11.598], [-0.01, 6.92, 11.54], [-7.686, 2.537, 12.49], [-4.596, 2.533, 12.462], [-1.529, 2.521, 12.395], [-10.76, 2.518, 12.465], [-7.694, 4.429, 12.453], [-4.625, 4.419, 12.449], [-1.525, 4.414, 12.428], [-10.781, 4.421, 12.475], [-6.154, 7.584, 13.459], [-3.076, 7.606, 13.392], [-0.023, 7.516, 13.308], [-9.244, 7.578, 13.454], [-6.118, 9.457, 13.386], [-3.094, 9.479, 13.373], [-0.046, 9.418, 13.414], [-9.218, 9.448, 13.367], [-4.598, 10.082, 14.36], [-1.611, 10.129, 14.33], [1.538, 10.062, 14.259], [-7.656, 10.024, 14.311], [-7.736, 5.104, 14.192], [-4.645, 5.058, 14.22], [-1.488, 5.026, 14.197], [1.485, 5.098, 14.253], [-7.659, 1.944, 14.296], [-4.556, 1.944, 14.248], [-1.523, 1.889, 14.119], [-10.74, 1.852, 14.222], [-7.705, 6.969, 14.393], [-4.6, 6.923, 14.305], [-1.494, 6.918, 14.318], [1.453, 6.976, 14.299], [-9.251, 2.606, 15.089], [-6.092, 2.654, 15.043], [-2.953, 2.599, 15.057], [-0.012, 2.467, 15.012], [-9.275, 4.485, 15.078], [-6.217, 4.535, 15.159], [-3.053, 4.502, 15.008], [-0.013, 4.367, 15.196], [2.499, 16.029, 16.694], [2.26, 13.271, 17.236], [1.638, 10.482, 16.832], [4.941, 17.239, 16.508], [-0.271, 14.246, 17.083], [-1.394, 11.551, 16.724], [-0.151, 8.541, 15.69], [-2.721, 16.611, 16.346], [-2.883, 13.784, 17.255], [-2.629, 9.188, 16.772], [0.001, 16.746, 15.888], [-5.006, 15.376, 16.799], [-4.56, 11.438, 16.672], [-5.652, 9.186, 16.754], [-7.431, 14.142, 16.864], [-7.697, 11.272, 16.693], [-5.069, 18.383, 16.463], [1.474, 17.498, 18.875], [1.444, 14.713, 19.176], [1.134, 11.576, 19.178], [0.9, 8.503, 18.734], [-1.048, 16.401, 18.731], [-1.099, 13.25, 19.295], [-1.3, 10.144, 19.078], [-3.461, 17.901, 18.954], [-3.481, 15.2, 19.201], [-3.563, 11.87, 19.17], [-3.927, 9.088, 19.094], [-5.904, 16.805, 19.004], [-5.677, 13.583, 18.852], [-6.227, 10.814, 19.02], [3.981, 15.653, 18.949], [3.873, 12.533, 19.12], [-8.773, 9.642, 18.854], [2.192, 16.018, 21.418], [2.011, 13.057, 21.418], [1.83, 10.096, 21.418], [4.724, 17.202, 21.418], [-0.34, 14.834, 21.418], [-0.521, 11.873, 21.418], [-0.702, 8.912, 21.418], [-2.692, 16.61, 21.418], [-2.872, 13.649, 21.418], [-3.053, 10.689, 21.418], [-0.159, 17.794, 21.418], [-5.224, 15.426, 21.418], [-5.404, 12.465, 21.418], [-5.585, 9.504, 21.418], [-7.756, 14.242, 21.418], [-7.937, 11.281, 21.418], [-5.043, 18.387, 21.418], [1.468, 17.597, 23.731], [1.288, 14.636, 23.731], [1.107, 11.676, 23.731], [0.926, 8.715, 23.731], [-1.064, 16.413, 23.731], [-1.244, 13.452, 23.731], [-1.425, 10.491, 23.731], [-3.415, 18.189, 23.731], [-3.596, 15.228, 23.731], [-3.777, 12.268, 23.731], [-3.958, 9.307, 23.731], [-5.947, 17.005, 23.731], [-6.128, 14.044, 23.731], [-6.309, 11.083, 23.731], [3.82, 15.821, 23.731], [3.639, 12.86, 23.731], [-8.841, 9.899, 23.731]]}, "notes_on_the_results": {"warnings": ["The first layer's atoms have moved sideways against one another by 0.6 Å in rms, so that layer has turned or rearranged under the rest of the film, and the results are for that structure. In PET-MAD this placing takes 4.07 J/m² to part, against a median of 4.05 for all 16.", "By PET-MAD's energies of known phases, these two would react, by 0.77 eV an atom. This is their contact before any new phase has grown."]}, "run_times": ["search of a film's placings with PET-MAD (196 atoms): 212 s on 16 vCPUs (AMD EPYC).", "r²SCAN+rVV10 relaxation of a slab, 5 runs (68 to 196 atoms): 106 to 1,537 s each on 16 vCPUs (Intel Xeon).", "r²SCAN+rVV10 levels of a slab (196 atoms): 166 s on 16 vCPUs (Intel Xeon)."]}